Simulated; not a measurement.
{"series": "Monolayers with Br on the site of an anion beside a vacancy on the site of an anion across the layer", "what_changes": "the host", "about": "These values are gathered from the members' own records, and the series may have further members that aren't given here. A pair of members is compared in the methods that have both. The methods disagree on it if two put it in opposite orders, each by more than any stated margin, and it's otherwise too close to tell if one is within that margin. Signs are counted likewise. A percentage is null where the mean size is within the margin. Agreement between methods doesn't show that they're right.", "quantities": [{"quantity": "the neutral defect's formation energy, with every element from its own phase, in eV", "methods_and_checks": ["Plane-wave DFT, of single defects or pairs in free-standing monolayers, in cells of 72 to 252 sites at Γ, with no spin–orbit coupling. Each charge's lowest shape and spin was searched for, and charged cells are corrected to a lone defect. HSE06, r²SCAN+rVV10 and rev-vdW-DF2 are relaxed on their own lattices. The screened hybrid, whose exact exchange follows the sheet's screening, is a single point on HSE06's structure. X_Y is X on a site of Y, v a vacancy, ad an adatom and i an interstitial. The levels missed their lab check, by about 15% of the gap against 12 that were measured on substrates, and ordered those no better than chance. HSE06's type of doping was right in 24 of 26 cases. No formation energy was checked against a measurement."], "members": [{"member": "Br_S–v_S(across) in MoS₂", "HSE06": 4.06, "r²SCAN+rVV10": 4.15, "rev-vdW-DF2": 4.17}, {"member": "Br_S–v_S(across) in WS₂", "HSE06": 4.74, "r²SCAN+rVV10": 4.77, "rev-vdW-DF2": 4.68}, {"member": "Br_Se–v_Se(across) in WSe₂", "HSE06": 4.17, "r²SCAN+rVV10": 4.08, "rev-vdW-DF2": 3.88}, {"member": "Br_Se–v_Se(across) in MoSe₂", "HSE06": 3.64, "r²SCAN+rVV10": 3.64, "rev-vdW-DF2": 3.54}, {"member": "Br_Te–v_Te(across) in MoTe₂", "HSE06": 2.64, "r²SCAN+rVV10": 2.58, "rev-vdW-DF2": 2.54}], "agreement": {"margin": 0.1, "all methods": {"on_each_member's_sign": {"agree": 5, "disagree": 0}, "on_each_pair's_order": {"agree": 9, "disagree": 1}}, "r²SCAN+rVV10 against HSE06": {"on_each_member's_sign": {"agree": 5, "disagree": 0}, "on_each_pair's_order": {"agree": 9, "disagree": 0, "too_close_to_tell": 1}, "mean_difference": -0.006, "mean_absolute_difference_as_percent_of_the_mean_size": 1.4, "mean_absolute_difference_in_changes_between_members_as_percent_of_their_mean_size": 9.5}, "rev-vdW-DF2 against HSE06": {"on_each_member's_sign": {"agree": 5, "disagree": 0}, "on_each_pair's_order": {"agree": 9, "disagree": 1}, "mean_difference": -0.088, "mean_absolute_difference_as_percent_of_the_mean_size": 3.4, "mean_absolute_difference_in_changes_between_members_as_percent_of_their_mean_size": 17.8}}}, {"quantity": "the (+1/0) level, in eV above the middle of each method's own gap", "methods_and_checks": ["Plane-wave DFT, of single defects or pairs in free-standing monolayers, in cells of 72 to 252 sites at Γ, with no spin–orbit coupling. Each charge's lowest shape and spin was searched for, and charged cells are corrected to a lone defect. HSE06, r²SCAN+rVV10 and rev-vdW-DF2 are relaxed on their own lattices. The screened hybrid, whose exact exchange follows the sheet's screening, is a single point on HSE06's structure. X_Y is X on a site of Y, v a vacancy, ad an adatom and i an interstitial. The levels missed their lab check, by about 15% of the gap against 12 that were measured on substrates, and ordered those no better than chance. HSE06's type of doping was right in 24 of 26 cases. No formation energy was checked against a measurement."], "members": [{"member": "Br_S–v_S(across) in MoS₂", "note": "HSE06's gap is 2.22 eV.", "HSE06": -0.37, "screened hybrid": -0.31, "r²SCAN+rVV10": -0.31, "rev-vdW-DF2": -0.23}, {"member": "Br_S–v_S(across) in WS₂", "note": "HSE06's gap is 2.36 eV.", "HSE06": -0.25, "screened hybrid": -0.24, "r²SCAN+rVV10": -0.23, "rev-vdW-DF2": -0.22}, {"member": "Br_Se–v_Se(across) in WSe₂", "note": "HSE06's gap is 2.08 eV.", "HSE06": -0.3, "screened hybrid": -0.29, "r²SCAN+rVV10": -0.27, "rev-vdW-DF2": -0.24}, {"member": "Br_Se–v_Se(across) in MoSe₂", "note": "HSE06's gap is 1.98 eV.", "HSE06": -0.43, "screened hybrid": -0.36, "r²SCAN+rVV10": -0.33, "rev-vdW-DF2": -0.25}, {"member": "Br_Te–v_Te(across) in MoTe₂", "note": "HSE06's gap is 1.57 eV.", "HSE06": -0.39, "screened hybrid": -0.29, "r²SCAN+rVV10": -0.28, "rev-vdW-DF2": -0.16}], "agreement": {"margin": 0.1, "all methods": {"on_each_member's_sign": {"agree": 5, "disagree": 0}, "on_each_pair's_order": {"agree": 0, "disagree": 0, "too_close_to_tell": 10}}, "screened hybrid against HSE06": {"on_each_member's_sign": {"agree": 5, "disagree": 0}, "on_each_pair's_order": {"agree": 1, "disagree": 0, "too_close_to_tell": 9}, "mean_difference": 0.05, "mean_absolute_difference_as_percent_of_the_mean_size": 14.4, "mean_absolute_difference_in_changes_between_members_as_percent_of_their_mean_size": null}, "r²SCAN+rVV10 against HSE06": {"on_each_member's_sign": {"agree": 5, "disagree": 0}, "on_each_pair's_order": {"agree": 0, "disagree": 0, "too_close_to_tell": 10}, "mean_difference": 0.064, "mean_absolute_difference_as_percent_of_the_mean_size": 18.4, "mean_absolute_difference_in_changes_between_members_as_percent_of_their_mean_size": null}, "rev-vdW-DF2 against HSE06": {"on_each_member's_sign": {"agree": 5, "disagree": 0}, "on_each_pair's_order": {"agree": 0, "disagree": 0, "too_close_to_tell": 10}, "mean_difference": 0.128, "mean_absolute_difference_as_percent_of_the_mean_size": 36.8, "mean_absolute_difference_in_changes_between_members_as_percent_of_their_mean_size": null}}}, {"quantity": "the (0/-1) level, in eV above the middle of each method's own gap", "methods_and_checks": ["Plane-wave DFT, of single defects or pairs in free-standing monolayers, in cells of 72 to 252 sites at Γ, with no spin–orbit coupling. Each charge's lowest shape and spin was searched for, and charged cells are corrected to a lone defect. HSE06, r²SCAN+rVV10 and rev-vdW-DF2 are relaxed on their own lattices. The screened hybrid, whose exact exchange follows the sheet's screening, is a single point on HSE06's structure. X_Y is X on a site of Y, v a vacancy, ad an adatom and i an interstitial. The levels missed their lab check, by about 15% of the gap against 12 that were measured on substrates, and ordered those no better than chance. HSE06's type of doping was right in 24 of 26 cases. No formation energy was checked against a measurement."], "members": [{"member": "Br_S–v_S(across) in MoS₂", "note": "HSE06's gap is 2.22 eV.", "HSE06": 0.69, "screened hybrid": 0.75, "r²SCAN+rVV10": 0.74, "rev-vdW-DF2": 0.8}, {"member": "Br_S–v_S(across) in WS₂", "note": "HSE06's gap is 2.36 eV. At the charge -1, r²SCAN+rVV10 has another shape or spin than HSE06, and rev-vdW-DF2 starts from that.", "HSE06": 0.91, "screened hybrid": 0.93, "r²SCAN+rVV10": 0.9, "rev-vdW-DF2": 0.79}, {"member": "Br_Se–v_Se(across) in WSe₂", "note": "HSE06's gap is 2.08 eV.", "HSE06": 0.72, "screened hybrid": 0.73, "r²SCAN+rVV10": 0.7, "rev-vdW-DF2": 0.6}, {"member": "Br_Se–v_Se(across) in MoSe₂", "note": "HSE06's gap is 1.98 eV.", "HSE06": 0.54, "screened hybrid": 0.61, "r²SCAN+rVV10": 0.62, "rev-vdW-DF2": 0.69}, {"member": "Br_Te–v_Te(across) in MoTe₂", "note": "HSE06's gap is 1.57 eV.", "HSE06": 0.4, "screened hybrid": 0.48, "r²SCAN+rVV10": 0.49, "rev-vdW-DF2": 0.6}], "agreement": {"margin": 0.1, "all methods": {"on_each_member's_sign": {"agree": 5, "disagree": 0}, "on_each_pair's_order": {"agree": 4, "disagree": 0, "too_close_to_tell": 6}}, "screened hybrid against HSE06": {"on_each_member's_sign": {"agree": 5, "disagree": 0}, "on_each_pair's_order": {"agree": 9, "disagree": 0, "too_close_to_tell": 1}, "mean_difference": 0.048, "mean_absolute_difference_as_percent_of_the_mean_size": 7.4, "mean_absolute_difference_in_changes_between_members_as_percent_of_their_mean_size": 15.8}, "r²SCAN+rVV10 against HSE06": {"on_each_member's_sign": {"agree": 5, "disagree": 0}, "on_each_pair's_order": {"agree": 8, "disagree": 0, "too_close_to_tell": 2}, "mean_difference": 0.038, "mean_absolute_difference_as_percent_of_the_mean_size": 7.7, "mean_absolute_difference_in_changes_between_members_as_percent_of_their_mean_size": 25.8}, "rev-vdW-DF2 against HSE06": {"on_each_member's_sign": {"agree": 5, "disagree": 0}, "on_each_pair's_order": {"agree": 4, "disagree": 0, "too_close_to_tell": 6}, "mean_difference": 0.044, "mean_absolute_difference_as_percent_of_the_mean_size": 21.5, "mean_absolute_difference_in_changes_between_members_as_percent_of_their_mean_size": 75.8}}}]}